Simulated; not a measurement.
{"formula": "NaBr·2H2O", "space_group": "P2_1/c", "property": "point defect", "of": {"defect": "C on O's site", "site_is_one_of": [["O", "4e", 0.2073, 0.6851, 0.8303], ["O", "4e", 0.2211, 0.0115, 0.7234]]}, "method": {"name": "r²SCAN+rVV10 supercell at one k-point, searched from several starting structures in PBEsol, corrected for its size, and set against HSE06's band edges", "program": "VASP 6.6.1, with our DFT code for the band edges and the permittivity, and pydefect 0.10.1 for the correction", "known_error": "Twenty-four acceptors' levels were 0.26 eV from measured ones on average, and mostly too deep; formation energies were 0.5 eV off for Schottky and Frenkel pairs, nearly all in halides, and a like calculation of neutral oxygen vacancies was 0.8 eV off."}, "notes": ["Charges from +2 to −2 were calculated, in a supercell of 96 atoms whose images lie 10.3 Å apart. There, at one mean-value k-point, away from Γ, VASP relaxed 19 defect structures with PBEsol, and then, with r²SCAN+rVV10, the best at each charge that the defect held. A relaxation stops, often at its first step in the second functional, once it is predicted to gain under 4 meV more in the first or 8 meV in the second, and that gain is counted. One that runs out of steps may have up to 50 meV left. The size correction (after Kumagai and Oba) uses a static permittivity of 4.0 to 5.4 by axis.", "Only the nearest neighbours are listed, so longer bonds may be left out.", "The remaining notes are on the crystal's structure and ground state.", "The gap in r²SCAN+rVV10 is typically 20 to 30% too narrow, by our tests."], "caution": "Some of these results are doubtful; see the notes after them.", "values": {"stable_charges": null, "transition_levels": null, "formation_energy_with_fermi_level_at_valence_band_top_eV": null, "formation_energy_with_fermi_level_in_mid_gap_eV": null}, "structure": {"cell": {"a": 6.553, "b": 10.271, "c": 6.637, "beta": 115.31}, "sites": [["Na", "4e", 0.0099, 0.1674, 0.4533], ["O", "4e", 0.2073, 0.6851, 0.8303], ["O", "4e", 0.2211, 0.0115, 0.7234], ["H", "4e", 0.2183, 0.5969, 0.7807], ["H", "4e", 0.2434, 0.0405, 0.8714], ["H", "4e", 0.3609, 0.7036, 0.9373], ["H", "4e", 0.3707, 0.5135, 0.2392], ["Br", "4e", 0.2948, 0.1195, 0.2182]], "relaxed_in": "r²SCAN+rVV10", "starting_structure": "a calculated one from the Materials Project"}, "ground_state": {"method": "r²SCAN+rVV10", "program": "our DFT code", "energy_above_hull_meV_per_atom": 0, "magnetic_order": "none"}, "notes_on_the_results": {"notes": ["The band edges are HSE06's, by our DFT code, 5.7 eV apart. Aligned by the mean electrostatic potential, HSE06's valence-band top lies 0.46 eV below r²SCAN+rVV10's, and its conduction-band bottom 0.32 eV above r²SCAN+rVV10's, whose gap is 4.96 eV with the supercell's settings. Unless it is said below, a deep level stays put while those edges move, so its depth changes by that edge's shift.", "The defect's levels aren't settled, since at a charge of −2 the whole cell rearranged. Started from the same rearrangement, the perfect supercell gains nothing that matters in PBEsol, so the rearrangement is the defect's own, and reaches too far for this cell.", "The study goes on without counting those runs of the defect, so none of the numbers below is settled. As the Fermi level rises through the gap, the defect's charge goes from +2 to 0, then −1, then −2. (+2/0) lies 1.49 eV above the valence-band top and 4.25 eV below the conduction-band bottom. It takes more than one electron at once (negative U), and there the charge +1 lies 0.88 eV higher. (0/−1) isn't settled: it comes out 4.53 eV above the valence-band top and 1.21 eV below the conduction-band bottom, but would move towards the trapped hole's level by as much as that one is too deep. The crossing (0/−2) doesn't depend on that, and lies 4.73 eV above the valence-band top. (−1/−2) lies 4.92 eV above the valence-band top and 0.82 eV below the conduction-band bottom: its hole traps itself on a single O (one with 2 Na neighbours). That comes from the closed shell's own orbital, counted from the band edge, which avoids the self-interaction that spreads such a carrier. This level moves with that edge, so HSE06's shift is no part of its depth.", "At a charge of −2, it has 3 H at 1.11 Å, where O had 2 H at 0.97 Å, and lies 1.0 Å off the site, and one H atom has moved 2.7 Å towards the defect's site. At a charge of 0, it has 2 H at 1.10 Å and 1 O at 1.23 Å, where O had 2 H at 0.97 Å, and lies 1.0 Å off the site, and one O atom has moved 3.1 Å towards the defect's site. At a charge of +2, it has 2 H at 1.09 Å, where O had 2 H at 0.97 Å, and lies 1.3 Å off the site, and one O atom has moved 2.3 Å towards the defect's site. At a charge of −1 the defect has the trapped hole. 77% of its orbital is on one O, with 11% on one H nearby. The O's 2 bonds to Na, of 2.16 to 2.26 Å, lengthen by between 0.09 and 0.13 Å. The O moves 0.37 Å relative to those neighbours.", "Formation energy, not settled: 4.72 eV with the Fermi level in mid-gap (1.75 eV at the valence-band top and 2.69 eV at the conduction-band bottom), under the conditions of growth that favour the defect most, with chemical potentials, counted from the elements at 0 K, of −1.25 eV for C and −1.78 eV for O, in equilibrium with Br₂ gas at 1000 K and 1 bar, H₂ gas at 1000 K and 1 bar, solid NaBr from the Materials Project, solid H₂O from the Materials Project and solid Na₂CO₃·10H₂O from the Materials Project.", "At a charge of −1 the defect can capture an electron from the conduction-band bottom, which frees 0.82 eV. Its luminescence isn't settled, since its levels aren't, so these numbers are only for information. The atoms then move, by 5.3 amu^½ Å in mass-weighted distance, and give 1.04 eV to phonons, which is more than that, so it gives off no light. Of that relaxation, 0.40 eV is the correction for the cell's size, mostly for the ions' polarisation beyond it. The motion and its forces are only those within the cell. By the forces that set off that motion, the phonons' mean energy is 103 meV, and so the Huang–Rhys factor is 10. The two states' parabolas cross 0.01 eV up, which is the classical barrier to capture without light. Any error in HSE06's gap passes into these energies.", "At a charge of +2 and −2 at least one starting structure didn't settle, or rearranged the whole cell, and is left out. It didn't settle on every site, so a lower one may have been missed.", "These further numbers aren't settled. Another state at a charge of −2 isn't counted, since the whole cell rearranged. If it is counted, then by r²SCAN+rVV10's own states, at +2, +1, 0, −1 and −2, without the trapped one, (0/−2) lies 1.25 eV below the conduction-band bottom."]}, "run_times": {"this_property": ["Our DFT code, r²SCAN single point (32 atoms, 24 k-points): 12 s on 4 vCPUs (AMD EPYC).", "Our DFT code, r²SCAN single point (32 atoms, 96 k-points): 10 s on 16 vCPUs (AMD EPYC).", "Our DFT code, r²SCAN single point with band energies, 3 runs (32 atoms, 24 k-points): from 6 s (bands at 20 k-points) to 9 s (bands at 86 k-points) on 16 vCPUs (AMD EPYC), summing to 23 s.", "Our DFT code, HSE06 single point with band energies (32 atoms, 20 k-points, bands at 2 k-points): 92 s on 16 vCPUs (Intel Xeon).", "Our DFT code, r²SCAN single point with band energies (32 atoms, 48 k-points, bands at 4 k-points): 5 s on 16 vCPUs (AMD EPYC).", "Our DFT code, r²SCAN DFPT Γ-point phonons, permittivity and Born charges with their ground state (32 atoms, 24 k-points, further k-points of its own for the field's response): 45 s on 16 vCPUs (Intel Xeon).", "pydefect, finite-size charge corrections, 28 runs: 2 to 4 s each on 4 vCPUs, summing to 61 s.", "Its runs, timed or not, include those on the perfect crystal, and any on an element, but not those behind its hull of competing phases."]}}